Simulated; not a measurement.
{"formula": "BaAgSb", "space_group": "P-6m2", "property": "Raman spectrum", "method": {"name": "harmonic modes at Γ, from force constants by displacements in r²SCAN+rVV10, and Born charges and Raman tensors by perturbation theory in r²SCAN, with Placzek's formula for a powder's areas at 532 nm and 300 K, off resonance", "program": "The DFT code, with our own scripts for the modes, their symmetries and their areas", "known_error": "In our tests on 40 insulators, half of 110 measured Raman lines were met within 1.4%, and nine in ten within 7%."}, "notes": ["Strongest means of largest area. Widths aren't calculated, and a narrow line may stand taller.", "Only a few kinds of bond are examined in naming a mode's motion, so it may also stretch others.", "Stability away from Γ wasn't calculated.", "The values leave out spin–orbit coupling.", "The remaining notes are on the crystal's structure and ground state.", "With spin–orbit coupling a gap in r²SCAN+rVV10 is usually too narrow, so it needn't be nearer the real one than the gap without."], "caution": "Some of these results are doubtful; see the notes after them.", "values": {"lines_allowed_by_symmetry": 11, "strongest_line_cm-1": null, "strongest_line_percent_of_area": null, "strongest_line_efficiency_1e-9_per_cm_per_sr": null, "total_efficiency_1e-9_per_cm_per_sr": null, "lines": [{"frequency_cm-1": 42, "symmetry": "E″", "area_percent_of_strongest": null, "kinetic_energy_and_motion": "Ag 37%, Sb 36%, Ba 28%"}, {"frequency_cm-1": 46, "symmetry": "E′", "area_percent_of_strongest": null, "kinetic_energy_and_motion": "Ag 36%, Sb 33%, Ba 32%"}, {"frequency_cm-1": 59, "symmetry": "A1′", "area_percent_of_strongest": null, "kinetic_energy_and_motion": "Ag 88%"}, {"frequency_cm-1": 75, "symmetry": "E′", "area_percent_of_strongest": null, "kinetic_energy_and_motion": "Ba 68%, Ag 20%"}, {"frequency_cm-1": 77, "symmetry": "E″", "area_percent_of_strongest": null, "kinetic_energy_and_motion": "Ba 72%, Ag 17%"}, {"frequency_cm-1": 80, "symmetry": "A1′", "area_percent_of_strongest": null, "kinetic_energy_and_motion": "Sb 74%"}, {"frequency_cm-1": 86, "symmetry": "E′", "area_percent_of_strongest": null, "kinetic_energy_and_motion": "Ba 62%, Ag 25%"}, {"frequency_cm-1": 122, "symmetry": "A1′", "area_percent_of_strongest": null, "kinetic_energy_and_motion": "Ba 78%, Sb 20%"}, {"frequency_cm-1": 147, "symmetry": "E″", "area_percent_of_strongest": null, "kinetic_energy_and_motion": "Sb 54%, Ag 46%; stretches Ag–Sb"}, {"frequency_cm-1": 148, "symmetry": "E′", "area_percent_of_strongest": null, "kinetic_energy_and_motion": "Sb 54%, Ag 45%; stretches Ag–Sb"}, {"frequency_cm-1": 150, "symmetry": "E′", "area_percent_of_strongest": null, "kinetic_energy_and_motion": "Sb 55%, Ag 45%; stretches Ag–Sb"}], "optical_modes_by_where_symmetry_allows_them": {"Raman": "3A1′ + 3E″", "infrared": "5A2″", "Raman and infrared": "5E′"}, "mean_electronic_permittivity": 12.43}, "structure": {"cell": {"a": 4.827, "c": 13.933}, "sites": [["Ba", "1a", 0, 0, 0], ["Ba", "2g", 0, 0, 0.3345], ["Ag", "1d", "1/3", "2/3", 0.5], ["Ag", "2i", "2/3", "1/3", 0.167], ["Sb", "1f", "2/3", "1/3", 0.5], ["Sb", "2h", "1/3", "2/3", 0.1696]], "relaxed_in": "r²SCAN+rVV10", "starting_structure": "a calculated one from the Alexandria database"}, "ground_state": {"method": "r²SCAN+rVV10", "program": "dft", "energy_above_hull_meV_per_atom": 11, "magnetic_order": "none"}, "notes_on_the_results": {"notes": ["In r²SCAN+rVV10 the crystal has almost no gap, so any laser would be in resonance.", "In r²SCAN+rVV10 the least direct gap is only 0.59 eV, under our limit of 0.7 eV, below which a response of third order depends strongly on the gap, and may not be converged. So the lines' areas are unsettled, and nothing that rests on them counts as a value.", "Its lines under 50 cm⁻¹ aren't counted among the strongest, in the shares or in the efficiencies. They lie close to the laser's own line, and their areas go nearly as the inverse square of an unsure frequency. As calculated, and in percent of the strongest line above 50 cm⁻¹, those areas are 9 at 42 and under 1 at 46 cm⁻¹.", "By the unsettled areas, the line of largest area above 50 cm⁻¹, at 150 cm⁻¹ and of symmetry E′, has an efficiency of 2416 × 10⁻⁹ per cm and steradian, and 72% of the area of all the transverse lines above 50 cm⁻¹. Together, they have 3354 × 10⁻⁹ per cm and steradian.", "A spectrum might not resolve the strongest and the line at 147.7 cm⁻¹. As one line, they would have an efficiency of 2901 × 10⁻⁹ per cm and steradian, but only vibrations that symmetry makes equal count as one line here.", "For the three strongest lines above 50 cm⁻¹ by the unsettled areas, the sites with at least 15% of the kinetic energy are: Sb1 (44%) and Ag1 (36%) in the E′ line at 150 cm⁻¹; Sb2 (44%) and Ag2 (36%) in the E′ line at 148 cm⁻¹; Ba2 (78%) and Sb2 (20%) in the A1′ line at 122 cm⁻¹. An element's sites are numbered in the structure's order.", "With a least direct gap of only 0.59 eV in r²SCAN+rVV10, the Raman strengths are rough, and in our test a gap of 1.2 eV gave ZnO the wrong strongest line. They grow fast as a gap narrows, so any error in the gap shows in them, and a laser of 2.33 eV that is near the real gap, or above it, gives other strengths, by resonance.", "Polar modes are given at their transverse frequencies, with only the Raman area that is scattered within about 15 cm⁻¹ of those. Their longitudinal and oblique waves scatter at other frequencies, up to 160 cm⁻¹, and are left out of the lines, the total and the shares.", "The remaining notes are on the crystal's structure and ground state.", "The crystal lies 11 meV per atom above another structure of this formula, one from the Materials Project in space group P6_3/mmc.", "In r²SCAN+rVV10, a gap as narrow as this crystal's is often half the real one, or less."]}, "run_times": {"this_property": ["r²SCAN+rVV10 finite-difference Γ-point phonons with their ground state (9 atoms, 192 k-points): 2.2 min on 16 vCPUs (AMD EPYC).", "r²SCAN DFPT permittivity and Born charges with their ground state (9 atoms, 192 k-points, 300-point k-mesh for the density and further k-points of its own for the field's response): 2.6 min on 16 vCPUs (Intel Xeon).", "r²SCAN DFPT Raman tensors and χ⁽²⁾ with their ground state (9 atoms, 50 k-points, 484-point k-mesh for the density and further k-points of its own for the field's response): 60 min on 16 vCPUs (Intel Xeon).", "Together these used 17 vCPU-hours."]}}